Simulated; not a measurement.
{"series": "A free film of polar orthorhombic (Pca2₁) ZrO2 with (001) faces, 6 layers of cations thick, at -1.5% biaxial strain", "what_changes": "what cancels the polarisation's bound charge", "about": "These values are gathered from the members' own records, and the series may have further members that aren't given here. A pair of members is compared in the methods that have both. The methods disagree on it if two put it in opposite orders, each by more than any stated margin, and it's otherwise too close to tell if one is within that margin. Signs are counted likewise. A percentage is null where the mean size is within the margin. Agreement between methods doesn't show that they're right.", "quantities": [{"quantity": "the film's gap, in eV", "methods_and_checks": [{"for": ["nothing"], "about": "Single points, in VASP unless another code is named, on r²SCAN+rVV10 structures that the learned potential PET-MAD searched, at 0 K with static nuclei. One-shot HSE06 is HSE06's energy and levels on r²SCAN+rVV10's orbitals, without self-consistency. The crystals' ionisation energies in HSE06, one-shot or self-consistent, against 9 from photoemission on oxides and GaN: 7% off on average (our mark is 10%), and 3 are too large in size; the changes between them are 71% off (mark 50%), and 24 of 27 go the right way. This missed our marks. A search with twice the effort, from another seed, found a lower form, by over 0.02 J/m², in 0 of 40 bare films that keep their phase. The largest gain was 0.00 J/m², or 0% of their mean surface energy. The records give the forms so found, but a film with no such start may have missed as much. One-shot gaps are wider than self-consistent ones by 10% in TiO2, 32% in CeO2, and within 5% of them in our other compounds that had both."}, {"for": ["1 × (OH⁻ added on the polarisation's positive face and H⁺ added on its negative one)"], "about": "Single points, in VASP unless another code is named, on r²SCAN+rVV10 structures that the learned potential PET-MAD searched, at 0 K with static nuclei. One-shot HSE06 is HSE06's energy and levels on r²SCAN+rVV10's orbitals, without self-consistency. The crystals' ionisation energies in HSE06, one-shot or self-consistent, against 9 from photoemission on oxides and GaN: 7% off on average (our mark is 10%), and 3 are too large in size; the changes between them are 71% off (mark 50%), and 24 of 27 go the right way. This missed our marks. A search with twice the effort, from another seed, found a lower form, by over 0.02 J/m², in 3 of 34 films with an ending or moved ions that keep their phase. The largest gain was 0.09 J/m², or 8% of their mean surface energy. The records give the forms so found, but a film with no such start may have missed as much. With hydrogen on the faces, the levels depend on which of several nearly tied arrangements is lowest. In 33 of our first 94 watered films with several forms, those within 0.1 eV of each other differed by over 0.5 eV in the vacuum's step, and by up to 1.9 eV, or 30% of an ionisation energy. One-shot gaps are wider than self-consistent ones by 10% in TiO2, 32% in CeO2, and within 5% of them in our other compounds that had both."}], "members": [{"member": "nothing", "note": "It has left its phase, as it was cut.", "r²SCAN+rVV10": 4.06, "one-shot HSE06": 5.25, "HSE06": 5.14}, {"member": "1 × (OH⁻ added on the polarisation's positive face and H⁺ added on its negative one)", "r²SCAN+rVV10": 3.32, "one-shot HSE06": 4.58, "HSE06": 4.55}], "agreement": {"margin": 0.05, "all methods": {"on_each_member's_sign": {"agree": 2, "disagree": 0}, "on_each_pair's_order": {"agree": 1, "disagree": 0}}, "one-shot HSE06 against r²SCAN+rVV10": {"on_each_member's_sign": {"agree": 2, "disagree": 0}, "on_each_pair's_order": {"agree": 1, "disagree": 0}, "mean_difference": 1.23, "mean_absolute_difference_as_percent_of_the_mean_size": 33.2, "mean_absolute_difference_in_changes_between_members_as_percent_of_their_mean_size": 9.5}, "HSE06 against r²SCAN+rVV10": {"on_each_member's_sign": {"agree": 2, "disagree": 0}, "on_each_pair's_order": {"agree": 1, "disagree": 0}, "mean_difference": 1.16, "mean_absolute_difference_as_percent_of_the_mean_size": 31.3, "mean_absolute_difference_in_changes_between_members_as_percent_of_their_mean_size": 20.3}}}, {"quantity": "the vacuum's level beside the polarisation's negative face, over that beside its positive one, in eV", "methods_and_checks": [{"for": ["nothing"], "about": "Single points, in VASP unless another code is named, on r²SCAN+rVV10 structures that the learned potential PET-MAD searched, at 0 K with static nuclei. One-shot HSE06 is HSE06's energy and levels on r²SCAN+rVV10's orbitals, without self-consistency. It hasn't been checked against measurements. A search with twice the effort, from another seed, found a lower form, by over 0.02 J/m², in 0 of 40 bare films that keep their phase. The largest gain was 0.00 J/m², or 0% of their mean surface energy. The records give the forms so found, but a film with no such start may have missed as much."}, {"for": ["1 × (OH⁻ added on the polarisation's positive face and H⁺ added on its negative one)"], "about": "Single points, in VASP unless another code is named, on r²SCAN+rVV10 structures that the learned potential PET-MAD searched, at 0 K with static nuclei. One-shot HSE06 is HSE06's energy and levels on r²SCAN+rVV10's orbitals, without self-consistency. It hasn't been checked against measurements. A search with twice the effort, from another seed, found a lower form, by over 0.02 J/m², in 3 of 34 films with an ending or moved ions that keep their phase. The largest gain was 0.09 J/m², or 8% of their mean surface energy. The records give the forms so found, but a film with no such start may have missed as much. With hydrogen on the faces, the levels depend on which of several nearly tied arrangements is lowest. In 33 of our first 94 watered films with several forms, those within 0.1 eV of each other differed by over 0.5 eV in the vacuum's step, and by up to 1.9 eV, or 30% of an ionisation energy."}], "members": [{"member": "nothing", "note": "It has left its phase, as it was cut.", "r²SCAN+rVV10": 0.0, "r²SCAN": 0.0, "PBEsol": 0.0, "LDA": 0.0}, {"member": "1 × (OH⁻ added on the polarisation's positive face and H⁺ added on its negative one)", "r²SCAN+rVV10": 0.48, "r²SCAN": 0.48, "PBEsol": 0.44, "LDA": 0.43}], "agreement": {"margin": 0.05, "all methods": {"on_each_member's_sign": {"agree": 1, "disagree": 0, "too_close_to_tell": 1}, "on_each_pair's_order": {"agree": 1, "disagree": 0}}, "r²SCAN against r²SCAN+rVV10": {"on_each_member's_sign": {"agree": 1, "disagree": 0, "too_close_to_tell": 1}, "on_each_pair's_order": {"agree": 1, "disagree": 0}, "mean_difference": 0.0, "mean_absolute_difference_as_percent_of_the_mean_size": 0.0, "mean_absolute_difference_in_changes_between_members_as_percent_of_their_mean_size": 0.0}, "PBEsol against r²SCAN+rVV10": {"on_each_member's_sign": {"agree": 1, "disagree": 0, "too_close_to_tell": 1}, "on_each_pair's_order": {"agree": 1, "disagree": 0}, "mean_difference": -0.02, "mean_absolute_difference_as_percent_of_the_mean_size": 8.3, "mean_absolute_difference_in_changes_between_members_as_percent_of_their_mean_size": 8.3}, "LDA against r²SCAN+rVV10": {"on_each_member's_sign": {"agree": 1, "disagree": 0, "too_close_to_tell": 1}, "on_each_pair's_order": {"agree": 1, "disagree": 0}, "mean_difference": -0.025, "mean_absolute_difference_as_percent_of_the_mean_size": 10.4, "mean_absolute_difference_in_changes_between_members_as_percent_of_their_mean_size": 10.4}}}]}